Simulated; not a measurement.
{"formula": "Nb2FeRh9", "space_group": "P4/mmm", "property": "electric field gradients and quadrupole couplings", "method": {"name": "r²SCAN", "program": "dft", "known_error": "In our tests on 74 crystals, none a known magnet or with a U, 83 quadrupole couplings lay typically 10% from the measured ones, but small ones can be far off, and in four salts with nearly degenerate d orbitals Fe's Mössbauer splittings were mostly 1.6 to 3 times too large."}, "notes": ["The gradients are for atoms at rest. Vzz is the tensor's principal value of largest size. A coupling is the size of eQVzz/h, for the isotope's tabulated quadrupole moment Q (Stone, IAEA, INDC(NDS)-0833, 2021). A site's number counts its element's sites in the structure's order.", "The gradients are those of the magnetic state, whose order, uneven filling of the orbitals or slight distortion can give a site a gradient or an asymmetry that the structure's symmetry forbids. Where it makes a site's atoms differ, the largest is given. An NQR line leaves out the hyperfine field of that order, which would split it.", "The remaining notes are on the crystal's structure and ground state.", "r²SCAN puts the magnetic metals Cr, Fe and Co too low in energy beside many of their compounds, so one that has been made can seem unstable, most of all where that element is among its competing phases.", "r²SCAN can give a metal moments that are too large, or that the real one lacks, and can choose the wrong order."], "caution": "Some of these results are doubtful; see the notes after them.", "structure": {"cell": {"a": 3.845, "c": 11.487}, "sites": [["Nb", "2g", 0, 0, 0.3289], ["Fe", "1a", 0, 0, 0], ["Rh", "1c", 0.5, 0.5, 0], ["Rh", "2e", 0, 0.5, 0.5], ["Rh", "2h", 0.5, 0.5, 0.3324], ["Rh", "4i", 0, 0.5, 0.1635]], "relaxed_in": "r²SCAN", "starting_structure": "a calculated one from the Alexandria database"}, "values": {"sites": {"Nb": {"Vzz_1e21_V_per_m2": -0.37, "asymmetry": 0.0, "Vzz_axis": "along c", "isotope": "93Nb", "quadrupole_coupling_size_MHz": 2.89, "highest_NQR_line_MHz": 0.482}, "Fe": {"Vzz_1e21_V_per_m2": 0.52, "asymmetry": 0.0}, "Rh1": {"Vzz_1e21_V_per_m2": -0.19, "asymmetry": 0.0}, "Rh2": {"Vzz_1e21_V_per_m2": -3.09, "asymmetry": 0.23}, "Rh3": {"Vzz_1e21_V_per_m2": -3.58, "asymmetry": 0.0}, "Rh4": {"Vzz_1e21_V_per_m2": -1.78, "asymmetry": 0.82}}}, "ground_state": {"method": "r²SCAN", "program": "dft", "energy_above_hull_meV_per_atom": 12, "magnetic_order": "ferromagnetic", "kind_of_order_is_decided_in_this_method": false}, "notes_on_the_results": {"notes": ["At Nb, a coarser mesh of k-points changes the gradient by 14%.", "By Löwdin's projections, Nb's d orbitals hold 4.11 electrons, and dxy + dx²−y² − (dxz + dyz)/2 − dz² is 0.00, with z along the axis of Vzz. These counts move charge from anions to cations, so they compare only between sites with like neighbours, and to about 0.03 electron. A positive imbalance makes Vzz more positive, but uneven p orbitals, which aren't counted, often outweigh it.", "At Fe, Rh1, Rh2, Rh3 and Rh4, a coarser mesh of k-points may change the gradient by up to a quarter, or by 0.04 × 10²¹ V/m² where it is small.", "Where the asymmetry is near 1, Vzz's sign and axis say little.", "The remaining notes are on the crystal's structure and ground state.", "The magnetic order is undecided, since the lowest states are too close to rank with confidence."]}, "run_times": {"this_property": ["r²SCAN single point with electric field gradients, 2 runs (12 atoms, spin-polarised): 23 s (486 k-points) and 52 s (1,152 k-points) on 16 vCPUs.", "r²SCAN single point (12 atoms, 648 k-points, spin-polarised): 46 s on 16 vCPUs (AMD EPYC).", "Together these used 32 vCPU-minutes."]}}